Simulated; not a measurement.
{"formula": "PdAu7In4", "space_group": "P-1", "property": "Mössbauer parameters", "of": {"nucleus": "197Au"}, "method": {"name": "r²SCAN", "program": "dft", "known_error": "Those of linear gold(I) were 11 to 38% too small, and those of square-planar gold(III) up to 1.9 mm/s off, most of all where the measured one is near zero."}, "notes": ["Spin–orbit coupling is left out, which can move the gradients at and beside Au and In. In our tests it moved some heavy elements' by next to nothing, and Bi's in Bi₂Se₃ by over half.", "Where the asymmetry is near 1, the signs and Vzz's axis say little.", "The line was fitted to shifts from −1.47 to +2.45 mm/s, so one outside that range may be further off."], "caution": "Some of these results are doubtful; see the notes after them.", "structure": {"cell": {"a": 5.679, "b": 7.139, "c": 7.231, "alpha": 121.39, "beta": 105.06, "gamma": 88.43}, "sites": [["Pd", "1a", 0, 0, 0], ["Au", "1d", 0.5, 0, 0], ["Au", "2i", 0.232, 0.5681, 0.8186], ["Au", "2i", 0.2329, 0.8492, 0.2795], ["Au", "2i", 0.4394, 0.2829, 0.4561], ["In", "2i", 0.0709, 0.7964, 0.5798], ["In", "2i", 0.246, 0.3813, 0.0872]], "relaxed_in": "r²SCAN", "starting_structure": "a calculated one from the Alexandria database"}, "values": {"sites": {"Au1": {"isomer_shift_mm_per_s": null, "quadrupole_splitting_mm_per_s": -1.95, "Vzz_1e21_V_per_m2": -16.1, "asymmetry": 0.96, "Vzz_axis": "towards a neighbouring Pd"}, "Au2": {"isomer_shift_mm_per_s": null, "quadrupole_splitting_mm_per_s": -1.59, "Vzz_1e21_V_per_m2": -14.0, "asymmetry": 0.66, "Vzz_axis": "at 40° to its shortest bond (to In)"}, "Au3": {"isomer_shift_mm_per_s": null, "quadrupole_splitting_mm_per_s": 2.13, "Vzz_1e21_V_per_m2": 17.5, "asymmetry": 0.97}, "Au4": {"isomer_shift_mm_per_s": null, "quadrupole_splitting_mm_per_s": 0.74, "Vzz_1e21_V_per_m2": 6.15, "asymmetry": 0.94, "Vzz_axis": "at 61° to its shortest bond (to Au)"}}}, "ground_state": {"method": "r²SCAN", "program": "dft", "energy_above_hull_meV_per_atom": 26, "magnetic_order": "none"}, "notes_on_the_results": {"notes": ["The parameters are for atoms at rest. Velocities are for the γ ray of 77.3 keV. The splitting has the sign of eQVzz, for the ground level's tabulated quadrupole moment Q of +547 mb (Stone, IAEA, INDC(NDS)-0833, 2021). A site's number counts its element's sites in the structure's order.", "At Au1 the isomer shift comes out as +0.77 mm/s.", "At Au2 the isomer shift comes out as +2.65 mm/s.", "At Au3 the isomer shift comes out as +1.83 mm/s.", "At Au3 the asymmetry is so near 1 that the quadrupole splitting and Vzz have no sign.", "At Au4 the isomer shift comes out as +1.08 mm/s.", "At Au4, a coarser mesh of k-points changes the quadrupole splitting by 0.06 mm/s.", "By Löwdin's projections in the DFT code, Au1's d orbitals hold 9.72 electrons, and dxy + dx²−y² − (dxz + dyz)/2 − dz² is 0.00, with z along the axis of Vzz; Au2's d orbitals hold 9.69 electrons, and dxy + dx²−y² − (dxz + dyz)/2 − dz² is −0.02, with z along the axis of Vzz; Au3's d orbitals hold 9.70 electrons, and dxy + dx²−y² − (dxz + dyz)/2 − dz² is −0.03, with z along the axis of Vzz. These counts move charge from anions to cations, so they compare only between sites with like neighbours, and to about 0.03 electron. A positive imbalance makes Vzz more positive, but uneven p orbitals, which aren't counted, often outweigh it.", "The isomer shift is against a source in Pt, from the density at the nucleus by a straight line that is fitted to the measured shifts of 12 sites. It misses those by nearly a fifth of their range, so the shift isn't given as a value."]}, "run_times": {"this_property": ["r²SCAN single point with electric field gradients (12 atoms, 792 k-points): 38 s on 16 vCPUs (Intel Xeon).", "r²SCAN single point with electric field gradients on a coarser k-mesh as a check (12 atoms, 392 k-points): 24 s on 16 vCPUs (Intel Xeon).", "r²SCAN single point (12 atoms, 392 k-points): 37 s on 16 vCPUs (AMD EPYC).", "Together these used 26 vCPU-minutes."]}}